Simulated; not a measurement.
{"formula": "Ba3Mg8Ag3", "space_group": "Immm", "property": "orbital make-up of the electronic states", "method": {"name": "r²SCAN, with Löwdin's projections of the states", "program": "our DFT code", "known_error": "In our tests on 61 crystals, our DFT code and VASP agreed within 0.05 eV on a centre and 1 point on a share nine times in ten, but another choice of orbitals often changes a share by 10 to 60% of itself, and typically moves a centre by 0.1 eV, or by 0.3 for an early metal's d and 0.7 for a metal's p."}, "notes": ["Our DFT code projects the states on free atoms' orbitals, made orthogonal by Löwdin's method, and our own script averages over energy, so counts and shares are approximate.", "A shell's centre is the mean energy of the middle 80% of its filled states, over all its element's atoms, and its marks are the means around their 10% and 90% points. Its count includes its share of the bonds, so a formally empty shell has one too.", "Energies are from the Fermi level, and states are counted down to −12 eV, or −17 for Ba 5p. A shell may have gaps between its marks, so its centre is a mean and needn't be a level. Weight in a distant band can pull a mark far out, and the centre too.", "Densities of states are of both spins, and are converged to about 5%, except beside narrow peaks and in dips. Those at the Fermi level are averaged over about 0.1 eV, so beside a steep edge they take in its tail.", "The empty d shell of Ba is projected on for the shares, and not for the counts.", "The d shell of Ba is wide enough to take in part of the neighbours' states, so its weight at the Fermi level can be too high.", "These states are calculated without spin–orbit coupling, which would split Ba 5p."], "caution": "Some of these results are doubtful; see the notes after them.", "values": {"filled_shells": {"Ba 5p": {"electrons_per_atom": 6.0, "centre_eV": -14.16, "lower_mark_eV": -14.3, "upper_mark_eV": -14.0}, "Ag 4d": {"electrons_per_atom": 9.9, "centre_eV": -5.05, "lower_mark_eV": -5.4, "upper_mark_eV": -4.7}}, "states_at_the_fermi_level_per_eV_per_atom": 0.53, "mean_states_per_eV_per_atom_in_ranges_from_the_fermi_level": {"−1.5 to 0 eV": 0.46, "−0.3 to 0 eV": 0.61, "0 to 0.3 eV": 0.57, "0 to 1.5 eV": 0.65}, "shares_at_the_fermi_level_percent": {"Ba 5d": 37, "Ag 4d": 1, "the rest": 62}, "states_at_the_fermi_level_per_eV_per_atom_of_its_element": {"Ba 5d": 0.92, "Ag 4d": 0.023}}, "structure": {"cell": {"a": 5.095, "b": 11.218, "c": 14.361}, "sites": [["Ba", "2a", 0, 0, 0], ["Ba", "4i", 0, 0, 0.3331], ["Mg", "8l", 0, 0.285, 0.1041], ["Mg", "8l", 0, 0.3429, 0.3167], ["Ag", "2d", 0.5, 0, 0.5], ["Ag", "4h", 0, 0.252, 0.5]], "relaxed_in": "r²SCAN", "starting_structure": "a calculated one from the Alexandria database"}, "ground_state": {"method": "r²SCAN", "program": "our DFT code", "energy_above_hull_meV_per_atom": 82, "magnetic_order": "none"}, "notes_on_the_results": {"notes": ["Within 1.5 eV of the Fermi level the density of states, per eV and atom and averaged over about 0.1 eV, is highest (0.81) at +0.80 eV. It stays above half of that from −0.78 to +1.43 eV. Within 1.5 eV of the Fermi level it is lowest (0.34) at −1.00 eV.", "The rest of the states lies in shells that aren't named, such as most elements' outer s, or in no orbital, as between the atoms. At the Fermi level it is so large that the named shells are a poor description. Most metals' empty p shells aren't projected on, so their neighbours' counts and shares take in part of that weight."]}, "run_times": {"this_property": ["Our DFT code, r²SCAN single point with density of states, 2 runs (14 atoms, 8×8×8 k-mesh, 14×14×14 k-mesh for the density of states): 64 s to 5.6 min each on 16 vCPUs.", "Of these, the runs added for the analysis of the shells (methods run: r²SCAN) used 17 vCPU-minutes.", "Of these, the runs added for the analysis of the Fermi level (methods run: r²SCAN) used 89 vCPU-minutes.", "A calculation may also rest on runs that weren't added for it."]}}